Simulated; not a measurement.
{"formula": "RbK2AmV2O8", "space_group": "P-3m1", "property": "magnetic ordering temperature, exchange couplings and magnons", "method": {"name": "r²SCAN fit to collinear orders' energies, with a classical Monte Carlo", "program": "The DFT code and UppASD 6.0.2", "known_error": "Our tests had too few crystals with such spins to give its error."}, "notes": ["These values belong to the calculated collinear order, which may well not be the real one, and another order would have others.", "The couplings are from the energies of collinear orders, with the relaxed crystal held. 6 runs were made, in cells of up to 28 atoms. The k-meshes have 45 to 50 points.", "The Curie–Weiss temperature is much rougher than an ordering temperature, and can have the wrong sign where couplings compete.", "With the same couplings, quantum spins S would have mean-field and Curie–Weiss temperatures (S + 1)/S times as large as these classical ones.", "The remaining notes are on the crystal's structure and ground state.", "Nearly all the compounds of Am from which the hull is built are copies of like elements' compounds, so a missing competing phase is likelier than usual.", "A partly filled 5f shell has several states in r²SCAN, and a calculation can end in one that is up to 0.1 eV per atom above the lowest, with another gap and another ranking of the magnetic orders. In our tests against measurement, r²SCAN bound trivalent americium too weakly, by about 0.8 eV for each Am atom, and tetravalent by 0.4. So it can make americium divalent where it really isn't.", "The ground state's moments on americium are the spins alone, without the orbital moments that spin–orbit coupling brings. In trivalent americium, the usual kind, the orbital moment cancels the spin, so americium may really have no moment.", "r²SCAN puts the filled 5f levels of americium too high and the empty ones too low, so the real gap may be much wider than r²SCAN's, as it was by 1.5 to 2 eV in our tests of three dioxides.", "The ground state's two gaps alone don't show whether spin–orbit coupling has inverted the bands.", "With spin–orbit coupling a gap in r²SCAN is usually too narrow, unless the bands are inverted, so it needn't be nearer the real one than the gap without.", "r²SCAN can choose the wrong magnetic order, or give one to a crystal that really has none."], "caution": "Some of these results are doubtful; see the notes after them.", "structure": {"cell": {"a": 6.045, "c": 7.653}, "sites": [["Rb", "1a", 0, 0, 0], ["K", "2d", "1/3", "2/3", 0.312], ["Am", "1b", 0, 0, 0.5], ["V", "2d", "1/3", "2/3", 0.7595], ["O", "2d", "1/3", "2/3", 0.975], ["O", "6i", 0.1783, 0.8217, 0.6787]], "relaxed_in": "r²SCAN", "starting_structure": "a guess, made by putting other elements into another crystal's structure, with its cell estimated from like compounds, by learned potentials and a fit to DFT's volumes"}, "values": {"curie_temperature_K": null}, "ground_state": {"method": "r²SCAN", "program": "dft", "energy_above_hull_meV_per_atom": 11, "magnetic_order": "ferromagnetic", "kind_of_order_is_decided_in_this_method": false}, "notes_on_the_results": {"notes": ["Because of the f moments of Am, none of the figures below is given as a value.", "They are fitted to E = −Σ J e·e over pairs of unit vectors, so a positive J favours parallel spins. There are 2 couplings, out to 7.7 Å, which take in those of longer bonds. The fit misses the energies by 0.00 meV per spin, where those energies span 0.73 meV per spin. The spins are Am 6.0 μB, by the orders' net moments. Spin–orbit coupling is left out, and the functional describes the f moments of Am badly, so what follows may be far from the truth.", "The chief couplings in meV, each with the first atom's number of such neighbours: Am–Am +0.18 (6 at 6.04 Å), 0.00 (2 at 7.65 Å).", "All of one atom's couplings add up to: Am +1.08 meV.", "Cooled in UppASD, the model ends in another collinear order, under 0.01 meV per spin below this order. That gain is 0.4% of the cooled state's energy. In that state the Am–Am pairs at 7.65 Å that are parallel in this order have a mean cosine of −1.00.", "In a classical Monte Carlo (UppASD) the cooled state orders at 2.1 K, against 4.2 K in mean field. That state isn't the collinear order that was calculated. In one direction its order has next to no stiffness, since its layers or chains are hardly coupled or since couplings cancel, and a lone layer or chain of such spins never quite orders. So the Monte Carlo's figure is only an estimate: the temperature at which the order spreads across the finite sample that was simulated, or across one of its layers. Whether and where the real crystal orders would depend on its anisotropy and on quantum fluctuations, which are left out. The Curie–Weiss temperature is +4.2 K for these classical spins.", "The remaining notes are on the crystal's structure and ground state.", "The magnetic order is undecided, since the lowest states are too close to rank with confidence."]}, "run_times": {"this_property": ["r²SCAN single point, 6 runs (28 atoms, spin-polarised): from 25 s (50 k-points) to 2.0 min (45 k-points) on 16 vCPUs (Intel Xeon), summing to 6.2 min.", "UppASD, classical Heisenberg Monte Carlo temperature scan with the model's ground state (1 spin and 4 couplings per cell, supercells of some thousands of spins): 40 s on 16 vCPUs (AMD EPYC).", "Together these used 1.8 vCPU-hours."]}}